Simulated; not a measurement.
{"formula": "Sc9ZrAl2", "space_group": "P4/mmm", "property": "plasma frequency and Fermi velocity", "method": {"name": "r²SCAN", "program": "The DFT code and BoltzTraP2 26.3.1", "known_error": "In our tests on 28 metals, its plasma frequencies missed the measured ones by 13% in the median and were mostly too high, most of all in the magnets Fe and FeSn, at 1.7 and 2.6 times the measured."}, "notes": ["BoltzTraP2 interpolated the bands from 90 irreducible k-points. The sums over the Fermi surface are at 300 K, without spin–orbit coupling. The plasma frequency is Drude's, unscreened. All electrons are taken to have one mean free path λ, which isn't calculated. Correlations that make electrons heavier are left out.", "These are the figures of the magnetic order that is given, and can change much with that order.", "The remaining notes are on the crystal's structure and ground state.", "r²SCAN can give a metal moments that are too large, or that the real one lacks, and can choose the wrong order."], "values": {"plasma_frequency_eV": 1.49, "rms_fermi_velocity_1e5_m_per_s": 1.41, "resistivity_times_mean_free_path_1e-16_ohm_m2": 33.6, "lowest_plasma_frequency_eV": 1.42, "highest_plasma_frequency_eV": 1.62, "resistivity_times_mean_free_path_along_best_axis_1e-16_ohm_m2": 29.1, "resistivity_times_mean_free_path_along_worst_axis_1e-16_ohm_m2": 36.5}, "structure": {"cell": {"a": 4.496, "c": 13.483}, "sites": [["Sc", "1a", 0, 0, 0], ["Sc", "2e", 0, 0.5, 0.5], ["Sc", "2g", 0, 0, 0.3396], ["Sc", "4i", 0, 0.5, 0.1717], ["Zr", "1c", 0.5, 0.5, 0], ["Al", "2h", 0.5, 0.5, 0.3368]], "relaxed_in": "r²SCAN", "starting_structure": "a calculated one from the Alexandria database"}, "ground_state": {"method": "r²SCAN", "program": "dft", "energy_above_hull_meV_per_atom": 58, "magnetic_order": "antiferromagnetic"}, "notes_on_the_results": {"notes": ["The plasma frequency is 1.42 eV in the ab plane and 1.62 along c, with a root mean square of 1.49. On their own k-mesh, these sums have 0.97 states per eV and atom at the Fermi level.", "The resistivity times λ is 36.5 × 10⁻¹⁶ Ω m² in the ab plane and 29.1 along c, with a harmonic mean of 33.6."]}, "run_times": {"this_property": ["r²SCAN single point with band energies, 3 runs (12 atoms, 324 k-points, spin-polarised): from 32 s (bands at 44 k-points) to 62 s (bands at 320 k-points) on 16 vCPUs (AMD EPYC), summing to 2.2 min.", "BoltzTraP2, band interpolation and Boltzmann transport, 2 runs (12 atoms, 18 bands): 4 s (44 irreducible k-points) and 4 s (90 irreducible k-points) on 4 vCPUs (Intel Xeon).", "Together these used 36 vCPU-minutes."]}}